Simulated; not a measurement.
{"formula": "Rb2PbSn2S4", "space_group": "C2/m", "property": "spin–orbit splittings at the band edges", "method": {"name": "r²SCAN with spin–orbit coupling", "program": "dft", "known_error": "In our tests on 11 semiconductors with no atom heavier than tellurium, r²SCAN's split-off energies were typically 5% under the measured ones (in Carrier and Wei, arXiv:cond-mat/0403409), while its gaps are usually too narrow, and its spin splittings have had only one test against measurement (Sakano et al., arXiv:1205.3005)."}, "notes": ["The bands, and so the gap, were made self-consistent with spin–orbit coupling, with no atom moved.", "The crystal has an inversion, which with time reversal keeps every level twofold, so no band's spins are split.", "Coordinates of k are in the reciprocal axes of the conventional cell."], "caution": "The crystal's structure or ground state is in some doubt; see the notes after the results.", "values": {"r²SCAN_gap_without_the_coupling_eV": 1.08, "r²SCAN_gap_with_the_coupling_eV": 0.99, "valence_top_at": "near k = (0.03, 0.14, 0.44)", "conduction_bottom_at": "zone-boundary point k = (0, 0, 0.5)", "valence_spin_splitting_meV": 0, "valence_spin_splitting_coefficient_α_eV_Å": 0, "conduction_spin_splitting_meV": 0, "conduction_spin_splitting_coefficient_α_eV_Å": 0}, "structure": {"cell": {"a": 17.424, "b": 4.057, "c": 8.5, "beta": 118.74}, "sites": [["Rb", "4i", 0.1126, 0, 0.5299], ["Pb", "2a", 0, 0, 0], ["Sn", "4i", 0.3027, 0, 0.943], ["S", "4i", 0.1891, 0, 0.2497], ["S", "4i", 0.4543, 0, 0.205]], "relaxed_in": "r²SCAN+rVV10", "starting_structure": "a calculated one from the Alexandria database"}, "ground_state": {"method": "r²SCAN+rVV10", "program": "dft", "energy_above_hull_meV_per_atom": 44, "magnetic_order": "none"}, "notes_on_the_results": {"notes": ["Without the coupling, neither edge is a threefold level that lies clear of the other bands, so no split-off energy is given.", "The remaining notes are on the crystal's structure and ground state.", "Spin–orbit coupling narrows the gap in r²SCAN+rVV10 little, if at all. In our tests on such compounds of Pb, Bi or Po, that gap was typically 20 to 30% narrower than HSE06's, which may itself be too wide."]}, "run_times": {"this_property": ["r²SCAN single point, 2 runs (9 atoms): 14 s (40 k-points) and 20 s (135 k-points) on 4 vCPUs (Intel Xeon).", "r²SCAN single point with band energies, 3 runs (9 atoms, 40 k-points): from 20 s (bands at 56 k-points) to 25 s (bands at 87 k-points) on 4 vCPUs (Intel Xeon), summing to 67 s.", "r²SCAN+SOC single point with band energies (9 atoms, 40 k-points, with a search for the band edges over many further k-points): 15 s on 16 vCPUs (Intel Xeon).", "Together these used 11 vCPU-minutes."]}}